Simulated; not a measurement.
{"formula": "CaGa2Se4", "space_group": "I422", "property": "point defect", "of": {"defect": "Ga on Ca's site"}, "method": {"name": "HSE06 supercell at one k-point, with the atoms held where r²SCAN+rVV10 left them after a search in PBEsol, and corrected for its size", "program": "VASP 6.6.1, with our DFT code for the band gap and the permittivities, and pydefect 0.10.1 for the correction", "known_error": "This sort of defect wasn't checked systematically, but donors' levels deeper than 0.1 eV were 0.3 eV from measured ones on average, and anion vacancies' 0.5 eV; it binds localised holes less deeply than our study in r²SCAN, by up to 2 eV in the widest gaps."}, "notes": ["Charges from +1 to −3 were calculated, in a supercell of 56 atoms whose images lie 12.3 Å apart. There, at one mean-value k-point, away from Γ, VASP relaxed 23 defect structures with PBEsol, and then, with r²SCAN+rVV10, the best at each charge that the defect held. A relaxation stops, often at its first step in the second functional, once it is predicted to gain under 4 meV more in the first or 8 meV in the second, and that gain is counted. One that runs out of steps may have up to 50 meV left. The size correction (after Kumagai and Oba) uses a static permittivity of 11.6 to 18.2 by axis.", "The remaining notes are on the crystal's structure and ground state.", "The gap in r²SCAN+rVV10 is typically 20 to 30% too narrow, by our tests."], "caution": "Some of these results are doubtful; see the notes after them.", "values": {"host_band_gap_eV": 2.63, "stable_charges": [1, -1], "further_charges_may_be_stable": true, "transition_levels": [{"charges": "+1/-1", "above_valence_band_eV": 0.98, "below_conduction_band_eV": 1.65}]}, "structure": {"cell": {"a": 7.487, "c": 6.196}, "sites": [["Ca", "2a", 0, 0, 0], ["Ga", "4c", 0, 0.5, 0], ["Se", "8j", 0.1749, 0.6749, 0.25]], "relaxed_in": "r²SCAN+rVV10", "starting_structure": "a calculated one from the Alexandria database"}, "ground_state": {"method": "r²SCAN+rVV10", "program": "our DFT code", "energy_above_hull_meV_per_atom": 34, "magnetic_order": "none"}, "notes_on_the_results": {"notes": ["VASP then ran HSE06 on four of the defect's structures and on the perfect cell, with the atoms held. Those are the states that were stable in r²SCAN or might become so, and the hybrid hasn't tested any other charge. The valence-band top is the perfect cell's highest level, moved by r²SCAN's step from its k-point to the true top, and the gap of 2.6 eV is HSE06's by our DFT code.", "As the Fermi level rises through the gap, the defect's charge goes from +1 to −1. (+1/−1) lies 0.98 eV above the valence-band top and 1.65 eV below the conduction-band bottom. It takes more than one electron at once, but there the charge 0 lies 0.05 eV higher, so near that a negative U isn't shown.", "Counting from the valence-band top, the study from r²SCAN+rVV10's energies, in the same gap, has (+1/0) at 0.85 eV; (0/−1) at 0.95 eV. That study's energy at a charge of 0 isn't plain r²SCAN's, whose self-interaction tends to spread a carrier. The trapped hole's energy is taken from its orbital, as calculated in the same structure without that carrier.", "At a charge of +1, it has 4 Se at 2.58 Å, where Ca had 8 Se at 3.17 Å and 4 Ga at 3.74 Å (of which 4 Ga are now 4.03 Å away and 4 Se are now 4.28 Å away), and lies 1.6 Å off the site. At a charge of −1, it has 8 Se at 3.01 to 3.40 Å and 1 Ca at 3.53 Å, where Ca had 8 Se at 3.17 Å and 4 Ga at 3.74 Å (of which 4 Ga are now 4.57 Å away and 4 Se are now 5.14 Å away), and lies 2.7 Å off the site.", "With self-interaction taken out, the study in r²SCAN traps a hole 0.95 eV from the valence-band top, at a charge of 0. Methods can differ by half an eV or more on such a carrier, even on one structure.", "At a charge of −1 it has moved so far that it is really an interstitial beside a vacancy. Only the nearest neighbours are listed, so longer bonds may be left out.", "HSE06 often makes so wide a gap too narrow, by a few tenths of an eV or, in the widest, by over 2 eV, so levels may lie further from one edge or both than is given, and one just inside the true gap may be missed.", "The remaining notes are on the crystal's structure and ground state.", "The crystal lies 34 meV per atom above another structure of this formula, a measured one (COD 1537523) in space group Fddd."]}, "run_times": {"this_property": ["Our DFT code, r²SCAN single point, 2 runs (7 atoms): 6 s (45 k-points) and 11 s (6×6×6 k-mesh) on 4 vCPUs (AMD EPYC).", "Our DFT code, r²SCAN single point with band energies, 4 runs (7 atoms): from 4 s (5×5×5 k-mesh, bands at 4 k-points) to 14 s (45 k-points, bands at 61 k-points) on 4 vCPUs (AMD EPYC), summing to 35 s.", "Our DFT code, HSE06 single point with band energies (7 atoms, 45 k-points, bands at 6 k-points): 69 s on 16 vCPUs (Intel Xeon).", "Our DFT code, r²SCAN DFPT Γ-point phonons, permittivity and Born charges with their ground state (7 atoms, 5×5×5 k-mesh, further k-points of its own for the field's response): 53 s on 16 vCPUs (Intel Xeon).", "pydefect, finite-size charge corrections, 31 runs: 2 to 4 s each on 4 vCPUs, summing to 81 s.", "Its runs, timed or not, include those on the perfect crystal, and the semilocal search for the defect's structures."]}}